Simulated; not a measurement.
{"formula": "C16H6O8Zn2", "space_group": "C2/c", "property": "Bader charges", "method": {"name": "r²SCAN+rVV10, with Bader's analysis of the density", "program": "our DFT code", "known_error": "In our tests on over 100 crystals, our DFT code's and VASP's mean charges of an element differed by 0.01 e in the median, and by about 0.3 e at most, in perchlorates, where our DFT code's match a calculation with all the electrons."}, "notes": ["Sites are numbered by element in the order of the structure's list, and are given only where an element's atoms differ by 0.05 e or more.", "A Bader charge is not an oxidation state: in a salt it's usually smaller, and in an alloy it also counts how the atoms share the space.", "Our own script averages the atoms' charges, and gives any maximum of the density on a bond between two like atoms of a non-metal or metalloid to those atoms.", "The remaining notes are on the crystal's structure and ground state.", "The gap in r²SCAN+rVV10 is typically 20 to 30% too narrow, by our tests."], "structure": {"cell": {"a": 12.025, "b": 14.711, "c": 8.673, "beta": 107.58}, "sites": [["Zn", "8f", 0.1385, 0.0391, 0.3961], ["H", "8f", 0.146, 0.2286, 0.9645], ["H", "8f", 0.1487, 0.3973, 0.9616], ["H", "8f", 0.1862, 0.3101, 0.3112], ["C", "4e", 0, 0.1987, 0.25], ["C", "4e", 0, 0.2994, 0.25], ["C", "4e", 0, 0.4909, 0.25], ["C", "4e", 0, 0.5912, 0.25], ["C", "4e", 0, 0.7818, 0.25], ["C", "4e", 0, 0.8829, 0.25], ["C", "8f", 0.083, 0.2662, 0.8699], ["C", "8f", 0.0842, 0.3603, 0.8682], ["C", "8f", 0.1037, 0.4412, 0.2747], ["C", "8f", 0.1045, 0.3469, 0.285], ["C", "8f", 0.2145, 0.4822, 0.2643], ["O", "8f", 0.0626, 0.0775, 0.8757], ["O", "8f", 0.0939, 0.16, 0.327], ["O", "8f", 0.1884, 0.0368, 0.6343], ["O", "8f", 0.2074, 0.4725, 0.6381]], "relaxed_in": "r²SCAN+rVV10", "starting_structure": "a measured one from the Crystallography Open Database"}, "values": {"mean_charges_e": {"Zn": 1.4, "H": 0.08, "C": 0.42, "O": -1.26}, "charges_of_unlike_sites_e": {"C1": 1.72, "C2": 0.01, "C3": 0.04, "C4": 0.01, "C5": -0.01, "C6": 1.7, "C7": -0.03, "C8": -0.02, "C9": 0.0, "C10": -0.01, "C11": 1.71}, "mean_basin_volumes_Å3": {"Zn": 11.2, "H": 6.7, "C": 9.3, "O": 16.5}}, "ground_state": {"method": "r²SCAN+rVV10", "program": "our DFT code", "energy_above_hull_meV_per_atom": 199, "magnetic_order": "none"}, "notes_on_the_results": {"notes": ["The basins leave out 6% of the cell, where the density is under 0.001 electrons per bohr³."]}, "run_times": {"this_property": ["Our DFT code, r²SCAN+rVV10 single point with Bader charges (64 atoms, 60 k-points): 42 s on 16 vCPUs (AMD EPYC)."]}}